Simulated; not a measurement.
{"formula": "CeCuAl", "space_group": "P-62m", "property": "altermagnetism and spin splitting", "method": {"name": "r²SCAN", "program": "dft", "known_error": "Its classing of a given order agreed with a second analysis for all 137 antiferromagnets in our tests, so it is as sure as the calculated order and structure."}, "notes": ["The remaining notes are on the crystal's structure and ground state.", "r²SCAN leaves the 4f electron of trivalent Ce at the Fermi level, which can make an insulator a metal. A partly filled 4f shell has several states in r²SCAN, and a calculation can end in one that is up to 0.1 eV per atom above the lowest.", "r²SCAN can give a metal moments that are too large, or that the real one lacks, and can choose the wrong order."], "caution": "The crystal's structure or ground state is in some doubt; see the notes after the results.", "structure": {"cell": {"a": 7.035, "c": 4.231}, "sites": [["Ce", "3f", 0.4238, 0, 0], ["Cu", "1a", 0, 0, 0], ["Cu", "2d", "1/3", "2/3", 0.5], ["Al", "3g", 0.7701, 0, 0.5]], "relaxed_in": "r²SCAN", "starting_structure": "a calculated one from the Materials Project"}, "values": {"is_altermagnet": false, "largest_spin_moment_within_a_sphere_μB": 0.93}, "ground_state": {"method": "r²SCAN", "program": "dft", "energy_above_hull_meV_per_atom": 5, "magnetic_order": "antiferromagnetic"}, "notes_on_the_results": {"notes": ["In the calculated order, spins are opposed in 1/3 of the Ce–Ce pairs at 3.64 Å and in none at 4.23 Å. The real crystal's pattern can be another.", "It isn't an altermagnet, since a translation takes one spin's atoms to the other's, which makes the two spins' bands the same at every k-point. None of the orders that were searched is one.", "The remaining notes are on the crystal's structure and ground state.", "The crystal lies 5 meV per atom above another structure of this formula, one built by analogy with a form of CeAuAl, in space group Pnma.", "In its magnetic order, a distortion shifts atoms by up to 0.01 Å, which is averaged out in the structure that is given."]}}